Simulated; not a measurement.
{"film": "amorphous InGaZnO₄ of low density (4.75 g/cm³)", "defect": "one added H", "method": "Plane-wave PAW DFT in VASP 6.6.1, with the potentials In_d, Ga_d_GW, Zn, O and H, at 450 eV, in a periodic amorphous cell of about 72 metal atoms, made self-consistent at the one k-point (¼, ¼, ¼). Each run begins with a rough one in PBEsol, which in a charged cell gives a BRMIX warning, as it starts from neutral atoms. Every run is a single point at a structure that r²SCAN relaxed in our DFT code, in a cell that a learned potential had quenched. A defect's structure is a minimum from a search about one site. It needn't be the lowest there, nor its charge the stable one. The cell has one defect for about 100 O, and a uniform background cancels any charge. Its O are matched to the perfect film's by the least movement, which also names any vacant site, and a distance from the defect is from the nearest of that site and its H. r²SCAN and LAK are meta-GGAs, and HSE06 is a screened hybrid. A shift is a core electron's binding energy, as XPS sees it, less its element's mean in the perfect cell. An initial-state shift has no hole, and is that of the depth of r²SCAN's 1s level, for the metals too. A shift with the hole comes from the cost in total energy of taking an electron from one atom's O 1s, In 3d, Ga 2p or Zn 2p shell and out of the cell, while the valence electrons relax, without spin, and the atoms and the other core electrons are held. That cost less the 1s level's depth is set against its mean over eight O, or two atoms of that metal, drawn at random from the perfect cell, and the difference is added to the initial-state shift. A defect's cell is aligned with the perfect one on the levels of the half of the atoms that lie furthest from the defect. The atoms described are any hydroxyl's O, the nearest metal to any H on metal and, where electrons are trapped, the nearby metal or pair of metals whose spheres gain most s electrons in r²SCAN. Beside an H, those must also match the metals that hold the electrons in our DFT code. If that leaves no O or no metal, the most changed one is added, which is that within 4 Å whose 1s level the defect moves most, up or down. In, Ga and Zn count as bonded to O within 2.65, 2.35 and 2.5 Å, and to H within 2.45, 2.2 and 2.25, and H to O within 1.3.", "film's_making": "The film is modelled by 8 cubic, periodic and stoichiometric cells of 168 atoms, with no surface and no hydrogen of their own. A learned potential cooled each from a melt, at 10 K/ps from 1,900 to 700 K, in a swollen box that it then released, which left it less dense, with wider voids. r²SCAN relaxed the cells to zero pressure, though a cube keeps a shear stress of about 1 GPa, and aged them: it put a vacancy (neutral, and +2) or a proton at each O, or a hydride beside each metal atom, relaxed, undid that and relaxed again, and kept any form that was over 0.04 eV lower with no O–O or metal–metal bond. A wider search can still find lower ones. A sputtered or ALD film isn't made so, and its structure may differ.", "known_errors": "An initial-state shift can have the wrong sign beside a defect: in our first 450 or so defects, r²SCAN's hole added 0.4 to 1.0 eV at a hydroxyl, and took 0.3 to 1.0 eV from a metal with trapped electrons, 0.2 ± 0.1 from a hydride's metal and 0.1 ± 0.2 from an O beside a vacancy. Beside a charged defect that was alone, with no free carriers, the shifts would be roughly 0.2 eV higher for each positive charge and lower for each negative one, which can be 100% of them, and that isn't added. The few drawn atoms leave the zero of the shifts with a hole unsure by about 0.04 eV, or 8% of a shift of 0.5 eV. In five defects' cells, a cutoff of 600 eV or four k-points moved r²SCAN's shifts by at most 0.01 eV, or 2% of their mean size. Between gases, such shifts were within about 5% of those of PySCF with all electrons, though each metal had only two or three gases. No larger cell was tried, and no second code has repeated a film.", "lab_check": "Against hydroxyls' measured O 1s shifts in eight crystalline hydroxides and oxyhydroxides, r²SCAN's were 14% (0.16 eV) off on average, mostly too small, which passes our bar of 25%. LAK's and HSE06's were 12% off. In amorphous InGaZnO₄, ZnGa₂O₄ and ZnAl₂O₄, seven separations of O 1s from a metal's line, less the same in that metal's own oxide, were 92% (0.23 eV) off in r²SCAN, which misses that bar, though the sources themselves scatter by 0.1 to 0.3 eV. The shifts of metal–metal bonds in GaSe and InSe had the right sign and were 33% too small, but are too few for a test. No shift at a vacancy or a hydride was checked.", "series": "XPS shifts: added H atoms in amorphous InGaZnO₄ of low density (4.75 g/cm³)", "cell": {"name": "cell 7, site 130", "atoms_with_no_defect": "In24 Ga24 Zn24 O96", "side_Å": 13.74, "film's_density_g/cm³": 4.75}, "charge": "−1", "hydrogen_is": "H on metal", "atoms_within_4_Å_of_the_defect_or_described_below,_by_their_numbers_in_this_cell,_xyz_in_Å": "H 168: 0.00 0.00 0.00; In 10: -0.84 -1.59 0.18; O 138: -1.98 1.70 -0.88; O 107: 0.95 -2.51 0.75; O 146: -2.06 -1.47 -1.48; O 95: -1.51 1.12 2.27; Ga 32: -0.39 2.44 -1.66; Ga 30: -1.88 2.23 0.83; In 20: 2.68 -1.32 0.61; Zn 56: -2.10 0.27 -2.25; O 96: -1.47 -1.90 2.16; O 158: -0.33 3.29 0.39; O 112: 3.32 0.72 0.53; O 122: 1.45 2.56 -1.78; O 79: 2.93 -1.39 -1.48; O 147: -0.87 1.47 -3.19; Ga 34: -1.61 -0.47 3.26; O 130: 2.54 -0.79 2.70; Zn 59: 1.38 3.34 1.25", "about_this_form": ["This form came from a search for H on metal, which usually isn't the lowest at this charge: in r²SCAN a hydroxyl beside a metal–metal bond is often lower."], "atoms": [{"line": "O 1s of atom 146", "is": "the most changed O within 4 Å", "neighbours_(and_how_many_O_each_metal_has)": "Zn at 1.90 Å (4 O), In at 2.07 Å (4 O), In at 2.08 Å (5 O)", "from_the_defect_Å": 2.93, "in_the_perfect_film": "Zn at 1.92 Å (4 O), In at 1.99 Å (4 O), In at 2.13 Å (5 O)", "moved_from_there_Å": 0.03, "initial-state_shift_in_r²SCAN_eV": -0.47, "of_which_the_change_from_the_perfect_film_eV": -0.69, "shift_with_the_hole_eV": {"r²SCAN": -0.59, "LAK": -0.62, "HSE06": -0.61}}, {"line": "In 3d of atom 10", "is": "the nearest metal to an H on metal", "neighbours": "O at 2.07, 2.10, 2.10 and 2.44 Å; H at 1.80 Å; nearest metal Ga at 3.05 Å", "from_the_defect_Å": 1.8, "in_the_perfect_film": "O at 1.99, 2.03, 2.07 and 2.14 Å; nearest metal Ga at 2.89 Å", "moved_from_there_Å": 0.64, "initial-state_shift_in_r²SCAN_eV": -0.43, "of_which_the_change_from_the_perfect_film_eV": -0.82, "shift_with_the_hole_eV": {"r²SCAN": -0.53, "LAK": -0.52, "HSE06": -0.6}}], "other_atoms_within_4_Å": {"columns": "the atom (and its neighbours), its distance from the defect in Å, its initial-state shift in r²SCAN, and the change in that from the perfect film, in eV", "rows": ["O 138 (Ga2Zn) 2.76 -0.08 -0.31", "O 107 (In2Ga) 2.79 -0.69 -0.38", "O 95 (Ga2Zn) 2.95 0.35 -0.13", "Ga 32 (5 O) 2.97 -0.15 -0.09", "Ga 30 (4 O) 3.04 0.40 -0.15", "In 20 (5 O) 3.05 -0.37 -0.05", "Zn 56 (4 O) 3.09 -0.12 -0.29", "O 96 (InGaZn) 3.23 -0.31 -0.57", "O 158 (InGa2Zn) 3.33 0.51 -0.04", "O 112 (In3) 3.43 -0.26 -0.05", "O 122 (InGaZn) 3.44 -0.47 -0.08", "O 79 (In2Zn) 3.57 -0.97 0.00", "O 147 (InGaZn) 3.62 -0.53 -0.20", "Ga 34 (4 O) 3.66 -0.05 -0.20", "O 130 (In2Ga) 3.79 -0.15 -0.04", "Zn 59 (4 O) 3.82 0.30 0.01"]}, "initial-state_shifts_in_r²SCAN_of_the_cell's_96_O": {"mean_change_from_the_perfect_film_of_the_11_within_4_Å_eV": -0.23, "greatest_eV": {"here": 0.79, "at_the_same_sites_in_the_perfect_film": 0.76}, "number_over_+0.8_eV": {"here": 0, "at_the_same_sites_in_the_perfect_film": 0}}, "rough_addition_to_the_shifts_beside_the_defect_if_it_were_alone,_with_no_background_or_free_carriers,_as_a_point_charge_in_the_film's_calculated_static_permittivity_eV": -0.3, "mean_seconds_for_one_hole_on_16_vCPUs,_with_the_last_two_starting_from_r²SCAN's_orbitals": {"the start in PBEsol": 305, "r²SCAN": 512, "LAK": 591, "HSE06": 3022}, "run_times": ["r²SCAN ground state, with core levels and field gradients, in VASP, 2 runs (168 to 169 atoms): 856 to 931 s each on 16 vCPUs (AMD EPYC).", "single points with a core hole in r²SCAN, then LAK, then HSE06, in VASP, 2 runs (169 atoms): 3,241 to 5,623 s each on 16 vCPUs (AMD EPYC).", "LAK ground state, with core levels and field gradients, in VASP (169 atoms): 1,299 s on 16 vCPUs (AMD EPYC).", "HSE06 ground state, with core levels and field gradients, in VASP (169 atoms): 3,207 s on 16 vCPUs (Intel Xeon)."]}